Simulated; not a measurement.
{"title": "On fluorinated wurtzite ZnO(10-10), with 11.9 F per nm², HCl hands one Cl to one Zn atom, and leaves with one of the surface's halogen atoms", "sort": "barrier of a ligand exchange", "process": "A model of a step in thermal atomic layer etching. Materials and reagents are varied systematically, so this pair needn't be a known or workable etch.", "equation": "F* + HCl → Cl* + HF", "notation": "A star marks what is bound to the surface. Each gas is the one written molecule, though some would condense or form dimers, as those of Al and Ga do strongly.", "surface": "fluorinated wurtzite ZnO(10-10), with 11.9 F per nm². The reacting atom is one of the top Zn atoms, chosen for its bonds to F. It starts with 4 F and 1 O as neighbours, of which no F is terminal. Only paths that hand the ligand to that atom were searched.", "series": [{"series": "On fluorides and fluorinated surfaces, HCl hands one Cl to a metal atom, and leaves with one of the surface's halogen atoms", "what_changes": "the surface", "here": "fluorinated wurtzite ZnO(10-10), with 11.9 F per nm²"}, {"series": "On fluorinated wurtzite ZnO(10-10), with 11.9 F per nm², a reagent hands one Cl to one Zn atom, and leaves with one of the surface's halogen atoms", "what_changes": "the reagent", "here": "HCl"}, {"series": "On fluorinated wurtzite ZnO(10-10), with 11.9 F per nm², HL hands one L to one Zn atom, and leaves with one of the surface's halogen atoms", "what_changes": "the ligand L", "here": "Cl"}], "method": {"slab": "The slab was cut from the bulk crystal, with 4 bilayers, of which the lowest 2 are held. Some of the top layer's O were each exchanged for two F, at places that were sought with the learned potential PET-MAD and ranked in r²SCAN+rVV10. That layer is an oxyfluoride, with about a quarter of the F below the surface. Its back has the same ending, which is held too. For this record DFT relaxed all but the 72 held atoms of the slab's 144 (Zn₆₄O₄₈F₃₂), in a periodic cell of 12.23 by 12.23 Å at 116° (1.34 nm²) that is 27.5 Å high.", "dft": "Plane-wave PAW DFT, with a cutoff of 570 eV (around which the plane waves fade out), the Γ point alone, Gaussian smearing of 0.02 eV and a dipole correction. Each gas is one molecule in a box, at the same cutoff. Structures were converged on r²SCAN+rVV10's own forces, to 0.03 eV/Å unless a doubt says otherwise, by our optimiser, in which a learned potential only chooses the next point. Each energy is then a single point with a search for lower electronic states, magnetic ones included. The values in HSE06-D3(BJ), rev-vdW-DF2, RPBE and ωB97M-V are such single points on r²SCAN+rVV10's structures, and not those methods' own minima or saddles. RPBE has no dispersion term, so can put a state that dispersion binds, as it does a large adsorbed molecule, far too high.", "search": "Paths were searched with the potential PET-MAD (PET-MAD-S 1.6, learned from r²SCAN without spin), with D3(BJ) added. From 16 choices of reacting atoms it relaxed 196 poses with the bonds half made, tried to climb from 27 of them to saddles, and drove the bonds from 20 other starts, and found 30 paths, repeats included. The choices were of these sorts: H goes to a bridging F of the same Zn atom; H goes to a bridging F that isn't bonded to that Zn atom. 3 of the lowest paths were then tried in DFT. The record gives one that runs downhill from the gas if there is one, and otherwise the lowest, preferring those without side reactions. Each saddle has a negative curvature in DFT, and was followed down on both sides. A lower path, or another reaction altogether, may exist. Any barrier between the gas and the path's start wasn't searched for in DFT. Where a path's products lie above its saddle, it was ranked mostly by their energy in the potential. The potential also searched for deeper bound states, from about 30 starts in which the ligand had already passed.", "zero_point_terms": "They are harmonic, from the vibrations of 11 atoms at and around the reacting bonds, with all the others held.", "warnings": "The optimiser's points go through the program's interface for dynamics, which can warn of a trajectory's energy whenever the search jumps to an unrelated structure. A real change of electronic state at a given structure shows against its single point, and is then listed as a doubt."}, "known_errors": ["This sort missed our check against the temperatures at which chlorosilanes begin to exchange Cl for F on fluoride powders, which tests only an order. Over 14 cases, the path's highest point over the free reagent in r²SCAN+rVV10 put 16 of 22 like pairs (73%) in the measured order, where the mark was 75% and chance gives 50%. No other reagent or sort of surface was tested. Si(CH₃)₄, which doesn't react, lay above SiCl₄ on 5 of the 5 fluorides that have both values, where the mark was 5 of 6. No single step's measured barrier was found.", "A search with twice the effort and another seed led DFT to a highest saddle or a product over 0.1 eV lower in 8 of 28 repeated cases (by up to 1.19 eV), and to another sort of outcome in 3. On bare oxides alone, it found a lower one in 4 of 7. A finer k-mesh changed 14 cases' energies by 0.003 eV on average (0.4% of their mean size), and by at most 0.01.", "Molecules and crystals passed our check of the changes between like cases, against measured or tabulated enthalpies, which include the vibrations that these energies lack. r²SCAN+rVV10's mean errors, with their shares of the enthalpies' mean size, were 0.17 eV (5%) for 19 sublimations of halides, 0.10 eV (9%) for 13 gaseous dimers and adducts, 0.31 eV (33%) for 9 gas reactions that each exchange two to four F for Cl (half of it from InF₃ alone) and 0.33 eV (35%) for 4 reactions that form gaseous acetylacetonates. In the first two groups its values mostly lie above the enthalpies. On r²SCAN+rVV10's structures the four shares were 4, 8, 50 and 52% in HSE06-D3(BJ); 11, 10, 39 and 46% in rev-vdW-DF2; 43, 42, 41 and 53% in RPBE; 4, 5, 35 and 24% in ωB97M-V.", "Energies are electronic ones, extrapolated to no smearing, with no zero-point, thermal or entropy terms and no spin–orbit coupling. They hold for this slab and coverage, and the slab's size wasn't varied for this case."], "doubts": ["Some of these results are doubtful; see the notes after them."], "reacting_bonds": {"site_and_mechanism": "H goes to a bridging F of the same Zn atom", "bonds_to_form": ["Cl146–Zn131", "H145–F144"], "bonds_to_break": ["H145–Cl146"], "bonds_free_to_break_or_stay": ["F144–Zn131", "F144–Zn133"]}, "outcome": "One saddle was found on the path. Off this path, a larger rise is the leaving molecule's desorption (with any later settling of the surface), after the exchange, from the most strongly bound state that a separate search found.", "values": [{"quantity": "barrier", "definition": "The energy of the saddle less that of the adsorbed complex. The path itself starts 0.04 eV above the latter, and no barrier between those two was calculated.", "eV": {"r²SCAN+rVV10": 0.08, "HSE06-D3(BJ)": 0.11, "rev-vdW-DF2": 0.1, "RPBE": 0.16, "ωB97M-V": 0.17}, "agreement": "The slab's 4 methods with dispersion span 0.09 eV.", "zero_point_term_to_add_eV": {"r²SCAN+rVV10": -0.03}}, {"quantity": "saddle's energy from the gas", "definition": "The energy of the saddle less that of the reactants apart. It's negative where the saddle lies below the gas's level.", "eV": {"r²SCAN+rVV10": -0.35, "HSE06-D3(BJ)": -0.22, "rev-vdW-DF2": -0.18, "RPBE": 0.41, "ωB97M-V": -0.18}, "agreement": "The slab's 4 methods with dispersion agree on the sign, and span 0.17 eV, or 49% of r²SCAN+rVV10's value. RPBE, without dispersion, has the opposite sign to r²SCAN+rVV10.", "zero_point_term_to_add_eV": {"r²SCAN+rVV10": 0.03}}, {"quantity": "reverse barrier", "definition": "The energy of the saddle less that of the path's end.", "eV": {"r²SCAN+rVV10": 0.24, "HSE06-D3(BJ)": 0.3, "rev-vdW-DF2": 0.22, "RPBE": 0.25, "ωB97M-V": 0.27}, "agreement": "The slab's 4 methods with dispersion span 0.08 eV, or 33% of r²SCAN+rVV10's value.", "zero_point_term_to_add_eV": {"r²SCAN+rVV10": -0.08}}, {"quantity": "largest rise", "definition": "Each method's own largest rise from one state to a later one, between the reactants and the products, among the path's states that it calculated. In r²SCAN+rVV10 it's from the adsorbed complex to the saddle.", "eV": {"r²SCAN+rVV10": 0.08, "HSE06-D3(BJ)": 0.11, "rev-vdW-DF2": 0.1, "RPBE": 0.41, "ωB97M-V": 0.17}, "agreement": "The slab's 4 methods with dispersion span 0.09 eV.", "zero_point_term_to_add_eV": {"r²SCAN+rVV10": -0.03}}, {"quantity": "adsorption energy", "definition": "The energy of the adsorbed complex less that of the reactants apart. It's negative where the gas binds, before it reacts. Only places near the reacting sites were searched.", "eV": {"r²SCAN+rVV10": -0.43, "HSE06-D3(BJ)": -0.34, "rev-vdW-DF2": -0.27, "RPBE": 0.26, "ωB97M-V": -0.36}, "agreement": "The slab's 4 methods with dispersion agree on the sign, and span 0.16 eV, or 37% of r²SCAN+rVV10's value. RPBE, without dispersion, has the opposite sign to r²SCAN+rVV10.", "zero_point_term_to_add_eV": {"r²SCAN+rVV10": 0.06}}, {"quantity": "reaction energy", "definition": "The energy of the products apart less that of the reactants apart. It's negative where the step releases energy. The surface after was relaxed from this path's end, and may not be in its lowest form.", "eV": {"r²SCAN+rVV10": -0.54, "HSE06-D3(BJ)": -0.65, "rev-vdW-DF2": -0.53, "RPBE": -0.42, "ωB97M-V": -0.53}, "agreement": "The slab's 4 methods with dispersion agree on the sign, and span 0.12 eV, or 22% of r²SCAN+rVV10's value. RPBE, without dispersion, has the same sign as r²SCAN+rVV10.", "zero_point_term_to_add_eV": {"r²SCAN+rVV10": 0.05}}, {"quantity": "reaction energy before anything leaves", "definition": "The energy of the path's end less that of the reactants apart.", "eV": {"r²SCAN+rVV10": -0.59, "HSE06-D3(BJ)": -0.52, "rev-vdW-DF2": -0.4, "RPBE": 0.16, "ωB97M-V": -0.45}, "agreement": "The slab's 4 methods with dispersion agree on the sign, and span 0.19 eV, or 32% of r²SCAN+rVV10's value. RPBE, without dispersion, has the opposite sign to r²SCAN+rVV10.", "zero_point_term_to_add_eV": {"r²SCAN+rVV10": 0.11}}, {"quantity": "desorption energy of what leaves", "definition": "The energy of the products apart less that of the path's end. It includes the surface's relaxation afterwards, and no barrier to it was searched for.", "eV": {"r²SCAN+rVV10": 0.05, "HSE06-D3(BJ)": -0.12, "rev-vdW-DF2": -0.13, "RPBE": -0.59, "ωB97M-V": -0.08}, "agreement": "The slab's 4 methods with dispersion disagree on the sign, and span 0.18 eV. RPBE, without dispersion, has the opposite sign to r²SCAN+rVV10.", "zero_point_term_to_add_eV": {"r²SCAN+rVV10": -0.06}}, {"quantity": "energy of the deepest bound state that a separate search found", "definition": "From the reactants apart. The potential proposed it, and DFT relaxed it. The way into it wasn't calculated. In it the exchange is done, and the molecule that is to leave is still adsorbed. It has the bonds Zn131–Cl146 2.29, Zn133–Cl146 2.28 and F144–H145 0.96 Å.", "eV": {"r²SCAN+rVV10": -1.11, "HSE06-D3(BJ)": -1.05, "rev-vdW-DF2": -0.91, "RPBE": -0.38, "ωB97M-V": -1.01}, "agreement": "The slab's 4 methods with dispersion agree on the sign, and span 0.20 eV, or 18% of r²SCAN+rVV10's value. RPBE, without dispersion, has the same sign as r²SCAN+rVV10."}, {"quantity": "rise from that state", "definition": "The energy of the leaving gas and the surface after the step, less that state's. It is the leaving molecule's desorption (with any later settling of the surface), after the exchange, from the most strongly bound state that a separate search found. It matters only if the molecule reaches that state. The other values count from the path's own states.", "eV": {"r²SCAN+rVV10": 0.58, "HSE06-D3(BJ)": 0.4, "rev-vdW-DF2": 0.39, "RPBE": -0.04, "ωB97M-V": 0.48}, "agreement": "The slab's 4 methods with dispersion span 0.19 eV, or 33% of r²SCAN+rVV10's value. RPBE, without dispersion, has the opposite sign to r²SCAN+rVV10."}], "rate_constants": {"about": "log₁₀ of rates in s⁻¹ over one saddle at one site, by harmonic transition-state theory. Each takes its method's energies, and r²SCAN+rVV10's quantum vibrations of the atoms that the zero-point terms cover, with those under 50 cm⁻¹ raised to that. The spread is that of the methods with dispersion. It isn't the whole error, since tunnelling, other paths, anharmonic motion and the other atoms' entropy are left out. None is given where a barrier is too low for the theory, or from a molecule that the method binds by under 3kT. They haven't been checked against measurements, and aren't rates of growth or etching.", "tables": [{"of": "From the gas over the saddle. It's for a free site and an ideal gas at 1 Torr, and holds while adsorbed molecules mostly desorb again. None is given where they would mostly fill the site.", "rates": [{"celsius": 150, "log10_per_second": {"r²SCAN+rVV10": null, "HSE06-D3(BJ)": 4.9, "rev-vdW-DF2": 4.3, "RPBE": -2.7, "ωB97M-V": 4.4}}, {"celsius": 250, "log10_per_second": {"r²SCAN+rVV10": null, "HSE06-D3(BJ)": 4.4, "rev-vdW-DF2": 4.0, "RPBE": -1.7, "ωB97M-V": 4.0}}, {"celsius": 350, "log10_per_second": {"r²SCAN+rVV10": null, "HSE06-D3(BJ)": 4.1, "rev-vdW-DF2": 3.7, "RPBE": -1.1, "ωB97M-V": 3.8}}]}, {"of": "From the adsorbed complex over the saddle. The molecule can desorb instead, so this doesn't rank gases by how readily they react.", "rates": [{"celsius": 150, "log10_per_second": {"r²SCAN+rVV10": 11.6, "HSE06-D3(BJ)": 11.2, "rev-vdW-DF2": 11.4, "RPBE": null, "ωB97M-V": 10.5}, "spread_in_decades": 1.1}, {"celsius": 250, "log10_per_second": {"r²SCAN+rVV10": 11.7, "HSE06-D3(BJ)": 11.3, "rev-vdW-DF2": 11.5, "RPBE": null, "ωB97M-V": 10.8}, "spread_in_decades": 0.9}, {"celsius": 350, "log10_per_second": {"r²SCAN+rVV10": 11.7, "HSE06-D3(BJ)": 11.4, "rev-vdW-DF2": 11.6, "RPBE": null, "ωB97M-V": 11.0}, "spread_in_decades": 0.7}]}]}, "states": {"about": "All of these are r²SCAN+rVV10's, unless a key names another method. An atom's number is its place in the cell, and a bonded neighbour is any atom within about 1.3 times the sum of the covalent radii, which at a saddle can be a mere contact. Energies count from the surface before the step, with any arriving gas far away. An imaginary wavenumber is from DFT's curvature along a direction that the optimiser's model gave, so its size is a lower limit. Stiff vibrations are the harmonic ones above 1300 cm⁻¹, of the atoms around the reacting bonds alone. A slab's gap and edges are those of the whole thin slab at its k-points, surface states and underside included, so they aren't the material's own. Where a molecule has no bound empty level, its LUMO is a state of its box. The dipole is the whole cell's, and is positive where its positive end is on top.", "in_order": [{"state": "the surface before the step", "is": "a minimum", "lengths_Å": {"F144–Zn131": 1.94, "F144–Zn133": 1.94}, "bonded_neighbours_Å": {"Zn131": "F139 1.92, F144 1.94, F122 2.08, F107 2.23, O117 2.01", "Zn133": "O125 1.90, O117 2.09, F144 1.94, F138 1.95", "F144": "Zn131 1.94, Zn133 1.94"}, "bader_charges_e": {"Zn131": 1.46, "Zn133": 1.41, "F144": -0.74}, "gap_eV": {"r²SCAN+rVV10": 1.79, "HSE06-D3(BJ)": 3.08}, "band_edges_from_the_vacuum_eV": {"r²SCAN+rVV10": {"highest_filled": -7.93, "lowest_empty": -6.14}, "HSE06-D3(BJ)": {"highest_filled": -8.88, "lowest_empty": -5.81}}, "dipole_e_Å": -0.04}, {"state": "the arriving gas", "is": "a molecule of HCl", "lengths_Å": {"H145–Cl146": 1.28}, "stiff_vibrations_per_cm": [2969], "bonded_neighbours_Å": {"H145": "Cl146 1.28", "Cl146": "H145 1.28"}, "bader_charges_e": {"H145": 0.29, "Cl146": -0.29}, "homo_lumo_gap_eV": {"r²SCAN+rVV10": 7.77, "HSE06-D3(BJ)": 8.29}}, {"state": "the adsorbed complex", "is": "a minimum off the path, the lowest that was found with the gas whole, which may lie at another site", "energy_eV": -0.43, "lengths_Å": {"H145–Cl146": 1.31, "Cl146–Zn131": 2.95, "H145–F143": 1.77}, "stiff_vibrations_per_cm": [2593], "bonded_neighbours_Å": {"Zn131": "F139 1.92, F144 1.93, F122 2.14, F107 2.30, O117 2.02", "F143": "Zn129 1.98, Zn134 1.99", "H145": "Cl146 1.31", "Cl146": "H145 1.31"}, "bader_charges_e": {"Zn131": 1.45, "F143": -0.75, "H145": 0.39, "Cl146": -0.36, "sum over the atoms from the gas": 0.03}, "gap_eV": {"r²SCAN+rVV10": 1.8, "HSE06-D3(BJ)": 3.09}, "dipole_e_Å": 0.0}, {"state": "the path's start", "is": "a minimum", "energy_eV": -0.39, "lengths_Å": {"Cl146–Zn131": 3.18, "H145–F144": 1.71, "H145–Cl146": 1.31, "F144–Zn131": 1.99, "F144–Zn133": 1.98}}, {"state": "the saddle", "is": "a saddle", "energy_eV": -0.35, "lengths_Å": {"Cl146–Zn131": 2.61, "H145–F144": 1.32, "H145–Cl146": 1.42, "F144–Zn131": 2.17, "F144–Zn133": 2.01}, "angles_deg": {"H145–Cl146–Zn131": 61, "F144–Zn131–Cl146": 67, "Cl146–H145–F144": 153, "Zn131–F144–H145": 78, "Zn133–F144–H145": 108}, "imaginary_wavenumber_per_cm": 145, "stiff_vibrations_per_cm": [1537], "bonded_neighbours_Å": {"Zn131": "F139 1.92, F122 2.11, F144 2.17, F107 2.20, O117 2.00, Cl146 2.61", "Zn133": "O125 1.89, O117 2.03, F138 1.94, F144 2.01", "F144": "Zn133 2.01, Zn131 2.17", "H145": "Cl146 1.42", "Cl146": "H145 1.42, Zn131 2.61"}, "bader_charges_e": {"Zn131": 1.44, "Zn133": 1.4, "F144": -0.73, "H145": 0.51, "Cl146": -0.5}, "gap_eV": {"r²SCAN+rVV10": 1.8, "HSE06-D3(BJ)": 3.08}, "dipole_e_Å": 0.0}, {"state": "the path's end", "is": "a minimum", "energy_eV": -0.59, "lengths_Å": {"Cl146–Zn131": 2.28, "H145–F144": 0.99, "H145–Cl146": 1.82, "F144–Zn131": 3.14, "F144–Zn133": 2.07}, "stiff_vibrations_per_cm": [2805], "bonded_neighbours_Å": {"Zn131": "F139 1.94, F107 2.10, F122 2.12, O117 2.04, Cl146 2.28", "Zn133": "O125 1.89, O117 1.99, F138 1.94, F144 2.07", "F144": "H145 0.99, Zn133 2.07", "H145": "F144 0.99", "Cl146": "Zn131 2.28"}, "bader_charges_e": {"Zn131": 1.38, "Zn133": 1.39, "F144": -0.74, "H145": 0.69, "Cl146": -0.6}, "gap_eV": {"r²SCAN+rVV10": 1.79, "HSE06-D3(BJ)": 3.07}, "dipole_e_Å": -0.03}, {"state": "the surface after the step", "is": "a minimum", "lengths_Å": {"Cl146–Zn131": 2.29}, "bonded_neighbours_Å": {"Zn131": "F139 1.94, F122 2.09, F107 2.19, O117 2.02, Cl146 2.29", "Zn133": "O125 1.90, O117 2.10, F138 1.96, Cl146 2.28", "Cl146": "Zn133 2.28, Zn131 2.29"}, "bader_charges_e": {"Zn131": 1.39, "Zn133": 1.34, "Cl146": -0.58}, "gap_eV": {"r²SCAN+rVV10": 1.79, "HSE06-D3(BJ)": 3.07}, "band_edges_from_the_vacuum_eV": {"r²SCAN+rVV10": {"highest_filled": -7.9, "lowest_empty": -6.11}, "HSE06-D3(BJ)": {"highest_filled": -8.85, "lowest_empty": -5.78}}, "dipole_e_Å": -0.02, "other_bonds_since_the_reactants": "Zn133–Cl146 formed"}, {"state": "the leaving gas", "is": "a molecule of HF", "lengths_Å": {"H145–F144": 0.92}, "stiff_vibrations_per_cm": [4093], "bonded_neighbours_Å": {"F144": "H145 0.92", "H145": "F144 0.92"}, "bader_charges_e": {"F144": -0.72, "H145": 0.72}, "homo_lumo_gap_eV": {"r²SCAN+rVV10": 9.74, "HSE06-D3(BJ)": 10.74}}]}, "structures": {"about": "Positions in Å of the reacting groups and the atoms that hold them, with the vacuum along +z. The minima and saddles are r²SCAN+rVV10's. The slab is periodic in its plane, so two bonded atoms may be printed a cell apart.", "the path's start": "F107 -1.10 4.81 15.84; O117 0.61 7.15 16.33; F122 1.87 4.47 16.85; O125 3.68 7.18 17.04; Zn131 0.21 5.56 17.48; Zn133 2.03 7.91 17.62; F138 2.52 9.67 18.27; F139 -0.85 4.19 18.27; F144 1.32 6.52 18.83; H145 -0.09 7.08 19.63; Cl146 -1.34 7.44 19.52", "the saddle": "F107 -1.11 4.84 15.85; O117 0.63 7.16 16.33; F122 1.84 4.51 16.87; O125 3.69 7.18 17.03; Zn131 0.14 5.60 17.49; Zn133 2.05 7.95 17.55; F138 2.51 9.69 18.28; F139 -0.77 4.10 18.27; F144 1.42 6.61 18.91; H145 0.21 6.97 19.32; Cl146 -1.18 7.11 19.16", "the path's end": "F107 -1.14 4.88 15.83; O117 0.68 7.17 16.33; F122 1.77 4.56 16.91; O125 3.66 7.20 17.04; Zn131 0.00 5.60 17.44; Zn133 2.04 8.06 17.49; F138 2.45 9.78 18.26; F139 -0.80 4.02 18.23; F144 1.82 7.26 19.39; H145 0.84 7.20 19.51; Cl146 -0.90 6.99 19.02", "the deeper bound state": "F107 -1.08 4.83 15.80; O117 0.63 7.16 16.27; F122 1.69 4.54 16.68; O125 3.61 7.20 17.08; Zn131 0.12 5.59 17.46; Zn133 1.96 7.94 17.68; F138 2.50 9.73 18.26; F139 -0.99 4.20 18.22; F144 3.26 4.40 18.72; H145 4.15 4.40 19.10; Cl146 0.75 6.84 19.27"}, "notes_on_the_results": {"doubts": ["What leaves is still bonded at the path's end (Zn133–F144), yet its leaving costs little or nothing. The surface's rearrangement afterwards probably hides that cost, so the desorption energy and the largest rise may be far too low."]}, "run_times": ["search for a molecule's low forms with the learned potential OrbMol-v2, 2 runs (2 atoms): 9 to 16 s each on 8 vCPUs (AMD EPYC).", "search for the step's paths with the learned potential PET-MAD and D3(BJ) (146 atoms): 2,872 s on 16 vCPUs (AMD EPYC).", "r²SCAN+rVV10 relaxation, with the learned potential PET-MAD choosing the steps, 13 runs (144 to 146 atoms): 44 to 184 s each on 16 vCPUs (AMD EPYC, Intel Xeon).", "r²SCAN+rVV10 single point, with a search for lower electronic states, 16 runs (144 to 146 atoms): 71 to 229 s each on 16 vCPUs (AMD EPYC, Intel Xeon).", "r²SCAN+rVV10 relaxation of a molecule in the DFT code, with the learned potential PET-MAD choosing the steps, 3 runs (2 atoms): 9 to 16 s each on 8 vCPUs (AMD EPYC).", "r²SCAN+rVV10 single point of a molecule in the DFT code, with a search for lower electronic states, 5 runs (2 atoms): 14 to 37 s each on 8 vCPUs (AMD EPYC).", "r²SCAN+rVV10 search for saddles and their ends in the DFT code, with the learned potential PET-MAD choosing the steps (146 atoms): 558 s on 16 vCPUs (AMD EPYC).", "rev-vdW-DF2 single point of a molecule in the DFT code, with a search for lower electronic states, 4 runs (2 atoms): 14 to 21 s each on 8 vCPUs (AMD EPYC).", "RPBE single point of a molecule in the DFT code, with a search for lower electronic states, 4 runs (2 atoms): 8 to 9 s each on 8 vCPUs (AMD EPYC).", "HSE06-D3(BJ) single point of a molecule in the DFT code, with a search for lower electronic states, 4 runs (2 atoms): 13 to 19 s each on 8 vCPUs (AMD EPYC).", "ωB97M-V single point of a molecule in the DFT code, with a search for lower electronic states, 4 runs (2 atoms): 36 to 66 s each on 8 vCPUs (AMD EPYC).", "rev-vdW-DF2 single point, with a search for lower electronic states, 4 runs (144 to 146 atoms): 48 to 76 s each on 16 vCPUs (AMD EPYC).", "RPBE single point, with a search for lower electronic states, 4 runs (144 to 146 atoms): 33 to 178 s each on 16 vCPUs (AMD EPYC, Intel Xeon).", "HSE06-D3(BJ) single point, with a search for lower electronic states, 3 runs (144 to 146 atoms): 16 to 19 s each on one H100.", "ωB97M-V single point, with a search for lower electronic states, 2 runs (144 to 146 atoms): 29 to 43 s each on one H100.", "rev-vdW-DF2 single points on 4 structures in the DFT code, with a search for lower electronic states (146 atoms): 347 s on 16 vCPUs (AMD EPYC).", "RPBE single points on 4 structures in the DFT code, with a search for lower electronic states (146 atoms): 183 s on 16 vCPUs (AMD EPYC).", "HSE06-D3(BJ) single points on 4 structures in the DFT code, with a search for lower electronic states (146 atoms): 75 s on one H200.", "ωB97M-V single points on 4 structures in the DFT code, with a search for lower electronic states (146 atoms): 120 s on one H200.", "r²SCAN+rVV10 force constants by finite differences in the DFT code, 5 runs (144 to 146 atoms): 578 to 1,755 s each on 16 vCPUs (AMD EPYC, Intel Xeon).", "r²SCAN+rVV10 force constants by finite differences in the DFT code, 2 runs (2 atoms): 25 to 41 s each on 8 vCPUs (AMD EPYC).", "search for bound states with the learned potential PET-MAD and D3(BJ) (146 atoms): 495 s on 16 vCPUs (AMD EPYC).", "HSE06-D3(BJ) single point, with a search for lower electronic states (144 atoms): 15 s on one H200.", "ωB97M-V single point, with a search for lower electronic states, 2 runs (144 atoms): 29 to 31 s each on one H200.", "search for low forms with the learned potential PET-MAD and D3(BJ) (144 atoms): 975 s on 16 vCPUs (AMD EPYC).", "r²SCAN+rVV10 relaxation of a molecule in the DFT code, with the learned potential OrbMol-v2 choosing the steps, 2 runs (2 atoms): 12 to 13 s each on 16 vCPUs (AMD EPYC)."]}